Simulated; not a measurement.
{"formula": "NaOsH2Cl8", "space_group": "C2/m", "property": "Bader charges", "method": {"name": "r²SCAN+rVV10, with Bader's analysis of the density", "program": "our DFT code", "known_error": "In our tests on over 100 crystals, our DFT code's and VASP's mean charges of an element differed by 0.01 e in the median, and by about 0.3 e at most, in perchlorates, where our DFT code's match a calculation with all the electrons."}, "notes": ["Sites are numbered by element in the order of the structure's list, and are given only where an element's atoms differ by 0.05 e or more.", "A Bader charge is not an oxidation state: in a salt it's usually smaller, and in an alloy it also counts how the atoms share the space.", "Our own script averages the atoms' charges, and gives any maximum of the density on a bond between two like atoms of a non-metal or metalloid to those atoms.", "The values leave out spin–orbit coupling.", "The remaining notes are on the crystal's structure and ground state.", "Without a U, the gap in r²SCAN+rVV10 of a compound with moments on an open d shell can be several times too narrow.", "With spin–orbit coupling a gap in r²SCAN+rVV10 is usually too narrow, so it needn't be nearer the real one than the gap without.", "The magnetic orders were compared without spin–orbit coupling, which is strong on Os, and can change which is lowest.", "r²SCAN+rVV10 can choose the wrong magnetic order, or give one to a crystal that really has none."], "structure": {"cell": {"a": 9.723, "b": 7.315, "c": 7.646, "beta": 92.44}, "sites": [["Na", "2a", 0, 0, 0], ["Os", "2c", 0, 0, 0.5], ["H", "4i", 0.2812, 0, 0.8087], ["Cl", "4i", 0.2366, 0, 0.5076], ["Cl", "4i", 0.2898, 0, 0.9791], ["Cl", "8j", -0.0033, 0.2258, 0.288]], "relaxed_in": "r²SCAN+rVV10", "starting_structure": "a calculated one from the Alexandria database"}, "values": {"mean_charges_e": {"Na": 0.89, "Os": 1.73, "H": 0.36, "Cl": -0.42}, "charges_of_unlike_sites_e": {"Cl1": -0.39, "Cl2": -0.38, "Cl3": -0.45}, "mean_basin_volumes_Å3": {"Na": 9.3, "Os": 12.9, "H": 3.7, "Cl": 30.2}}, "ground_state": {"method": "r²SCAN+rVV10", "program": "our DFT code", "energy_above_hull_meV_per_atom": 4, "magnetic_order": "antiferromagnetic"}, "run_times": {"this_property": ["Our DFT code, r²SCAN+rVV10 single point with Bader charges (24 atoms, 72 k-points, spin-polarised): 47 s on 16 vCPUs (Intel Xeon)."]}}